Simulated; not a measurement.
{"formula": "ScFeGa3", "space_group": "Pm-3m", "property": "Bader charges", "method": {"name": "r²SCAN, with Bader's analysis of the density", "program": "our DFT code", "known_error": "In our tests on over 100 crystals, our DFT code's and VASP's mean charges of an element differed by 0.01 e in the median, and by about 0.3 e at most, in perchlorates, where our DFT code's match a calculation with all the electrons."}, "notes": ["Sites are numbered by element in the order of the structure's list, and are given only where an element's atoms differ by 0.05 e or more.", "A Bader charge is not an oxidation state: in a salt it's usually smaller, and in an alloy it also counts how the atoms share the space.", "Our own script averages the atoms' charges, and gives any maximum of the density on a bond between two like atoms of a non-metal or metalloid to those atoms.", "Electrons between the atoms, as in an electride, count as an atom's unless the density has a maximum there.", "The remaining notes are on the crystal's structure and ground state.", "r²SCAN puts the magnetic metals Cr, Fe and Co too low in energy beside many of their compounds, so one that has been made can seem unstable, most of all where that element is among its competing phases.", "A non-collinear magnetic order, of which none was calculated, may be lower.", "r²SCAN can give a metal moments that are too large, or that the real one lacks, and can choose the wrong order."], "caution": "The crystal's structure or ground state is in some doubt; see the notes after the results.", "structure": {"cell": {"a": 6.158}, "sites": [["Sc", "3c", 0, 0.5, 0.5], ["Fe", "3d", 0.5, 0, 0], ["Ga", "1b", 0.5, 0.5, 0.5], ["Ga", "8g", 0.2149, 0.2149, 0.2149]], "relaxed_in": "r²SCAN", "starting_structure": "a calculated one, made by putting other elements into a structure from the Materials Project or the Crystallography Open Database and relaxing it with the learned potential PET-OMat"}, "values": {"mean_charges_e": {"Sc": 1.46, "Fe": -0.27, "Ga": -0.4}, "charges_of_unlike_sites_e": {"Ga1": -0.48, "Ga2": -0.39}, "mean_basin_volumes_Å3": {"Sc": 11.1, "Fe": 14.1, "Ga": 17.5}}, "ground_state": {"method": "r²SCAN", "program": "our DFT code", "energy_above_hull_meV_per_atom": 45, "magnetic_order": "antiferromagnetic", "kind_of_order_is_decided_in_this_method": false}, "notes_on_the_results": {"notes": ["The remaining notes are on the crystal's structure and ground state.", "The magnetic order is undecided, since the lowest states are too close to rank with confidence.", "In its magnetic order, a distortion shifts atoms by up to 0.05 Å, which is averaged out in the structure that is given."]}, "run_times": {"this_property": ["Our DFT code, r²SCAN single point with Bader charges (30 atoms, 216 k-points, spin-polarised): 2.1 min on 16 vCPUs (AMD EPYC)."]}}